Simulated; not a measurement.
{"formula": "Fe(H2PO4)3", "space_group": "R-3c", "property": "electric field gradients and quadrupole couplings", "method": {"name": "r²SCAN+U (U = 2.5 eV on Fe)", "program": "dft", "known_error": "In our tests on 74 crystals, none a known magnet or with a U, 83 quadrupole couplings lay typically 10% from the measured ones, but small ones can be far off, and in four salts with nearly degenerate d orbitals Fe's Mössbauer splittings were mostly 1.6 to 3 times too large."}, "notes": ["The gradients are for atoms at rest. Vzz is the tensor's principal value of largest size. A coupling is the size of eQVzz/h, for the isotope's tabulated quadrupole moment Q (Stone, IAEA, INDC(NDS)-0833, 2021). A site's number counts its element's sites in the structure's order.", "The gradients are those of the magnetic state, whose order, uneven filling of the orbitals or slight distortion can give a site a gradient or an asymmetry that the structure's symmetry forbids. Where it makes a site's atoms differ, the largest is given. An NQR line leaves out the hyperfine field of that order, which would split it.", "Our tests had no ²H. Where water or a CH₃, NH₃ or NH₄ group turns, a measured coupling is an average, and can be far smaller.", "The remaining notes are on the crystal's structure and ground state.", "In our tests on oxides, the gap in r²SCAN with a U missed measured ones by 0.5 eV on average, and was about as often too wide as too narrow.", "r²SCAN+U can choose the wrong magnetic order, or give one to a crystal that really has none."], "caution": "Some of these results are doubtful; see the notes after them.", "structure": {"cell": {"a": 9.043, "c": 22.833}, "sites": [["Fe", "6b", 0, 0, 0], ["H", "36f", 0.1398, 0.2626, 0.386], ["P", "18e", 0.4537, 0, 0.25], ["O", "36f", 0.0634, 0.4235, 0.5369], ["O", "36f", 0.0546, 0.2017, 0.0516]], "relaxed_in": "r²SCAN+U (U = 2.5 eV on Fe)", "starting_structure": "a calculated one from the Materials Project"}, "values": {"sites": {"Fe": {"Vzz_1e21_V_per_m2": -1.26, "asymmetry": 0.0}, "H": {"Vzz_1e21_V_per_m2": 3.89, "asymmetry": 0.08, "isotope": "2H", "quadrupole_coupling_size_MHz": 0.269, "highest_NQR_line_MHz": 0.207}, "P": {"Vzz_1e21_V_per_m2": -2.96, "asymmetry": 0.61}, "O1": {"Vzz_1e21_V_per_m2": 13.1, "asymmetry": 0.83, "Vzz_axis": "at 28° to the line to its nearest atom, an H", "isotope": "17O", "quadrupole_coupling_size_MHz": 8.11, "highest_NQR_line_MHz": 2.21}, "O2": {"Vzz_1e21_V_per_m2": 9.24, "asymmetry": 0.43, "Vzz_axis": "towards a neighbouring P", "isotope": "17O", "quadrupole_coupling_size_MHz": 5.72, "highest_NQR_line_MHz": 1.66}}}, "ground_state": {"method": "r²SCAN+U", "program": "dft", "energy_above_hull_meV_per_atom": 22, "magnetic_order": "antiferromagnetic"}, "notes_on_the_results": {"notes": ["By Löwdin's projections, O1's p orbital along the axis of Vzz holds 1.45 electrons, and the two across it 1.80 each on average; O2's p orbital along the axis of Vzz holds 1.58 electrons, and the two across it 1.79 each on average. These counts move charge from anions to cations, so they compare only between sites with like neighbours, and to about 0.03 electron. In our tests such counts followed large changes of a gradient, but not always those of about 10%.", "Where the asymmetry is near 1, Vzz's sign and axis say little.", "The remaining notes are on the crystal's structure and ground state.", "The crystal's relaxation moved far from the starting structure."]}, "run_times": {"this_property": ["r²SCAN+U single point with electric field gradients (44 atoms, 4×4×4 k-mesh, spin-polarised): 32 s on 16 vCPUs (AMD EPYC).", "r²SCAN+U single point (44 atoms, 4×4×4 k-mesh, spin-polarised): 31 s on 16 vCPUs (AMD EPYC).", "Together these used 17 vCPU-minutes."]}}